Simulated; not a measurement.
{"formula": "Y5Ir4Sn", "space_group": "P4/mmm", "property": "orbital make-up of the electronic states", "method": {"name": "r²SCAN, with Löwdin's projections of the states", "program": "our DFT code", "known_error": "In our tests on 61 crystals, our DFT code and VASP agreed within 0.05 eV on a centre and 1 point on a share nine times in ten, but another choice of orbitals often changes a share by 10 to 60% of itself, and typically moves a centre by 0.1 eV, or by 0.3 for an early metal's d and 0.7 for a metal's p."}, "notes": ["Our DFT code projects the states on free atoms' orbitals, made orthogonal by Löwdin's method, and our own script averages over energy, so counts and shares are approximate.", "A shell's centre is the mean energy of the middle 80% of its filled states, over all its element's atoms, and its marks are the means around their 10% and 90% points. Its count includes its share of the bonds, so a formally empty shell has one too.", "Energies are from the Fermi level, and states are counted down to −12 eV, or −17 for Y 4d, Sn 5s and Sn 5p. A shell may have gaps between its marks, so its centre is a mean and needn't be a level. Weight in a distant band can pull a mark far out, and the centre too.", "Densities of states are of both spins, and are converged to about 5%, except beside narrow peaks and in dips. Those at the Fermi level are averaged over about 0.1 eV, so beside a steep edge they take in its tail.", "The rest of the states lies in shells that aren't named, such as most elements' outer s, or in no orbital, as between the atoms. Most metals' empty p shells aren't projected on, so their neighbours' counts and shares take in part of that weight.", "The d shell of Y is wide enough to take in part of the neighbours' states, so its weight in the filled states and at the Fermi level can be too high.", "These states are calculated without spin–orbit coupling, which would split Ir 5d and Sn 5p."], "caution": "The crystal's structure or ground state is in some doubt; see the notes after the results.", "values": {"filled_shells": {"Y 4d": {"electrons_per_atom": 2.1, "centre_eV": -2.84, "lower_mark_eV": -4.7, "upper_mark_eV": -0.9}, "Ir 5d": {"electrons_per_atom": 8.1, "centre_eV": -2.66, "lower_mark_eV": -3.8, "upper_mark_eV": -1.5}, "Sn 5s": {"electrons_per_atom": 1.4, "centre_eV": -7.37, "lower_mark_eV": -9.2, "upper_mark_eV": -3.4}, "Sn 5p": {"electrons_per_atom": 2.8, "centre_eV": -2.46, "lower_mark_eV": -5.5, "upper_mark_eV": -0.7}}, "states_at_the_fermi_level_per_eV_per_atom": 0.32, "mean_states_per_eV_per_atom_in_ranges_from_the_fermi_level": {"−1.5 to 0 eV": 0.44, "−0.3 to 0 eV": 0.29, "0 to 0.3 eV": 0.42, "0 to 1.5 eV": 0.63}, "shares_at_the_fermi_level_percent": {"Ir 5d": 39, "Y 4d": 35, "Sn 5p": 9, "Sn 5s": 1, "the rest": 16}, "states_at_the_fermi_level_per_eV_per_atom_of_its_element": {"Y 4d": 0.23, "Ir 5d": 0.31, "Sn 5s": 0.048, "Sn 5p": 0.28}}, "structure": {"cell": {"a": 3.363, "c": 18.853}, "sites": [["Y", "1a", 0, 0, 0], ["Y", "2g", 0, 0, 0.1862], ["Y", "2g", 0, 0, 0.3724], ["Ir", "2h", 0.5, 0.5, 0.0934], ["Ir", "2h", 0.5, 0.5, 0.2822], ["Sn", "1d", 0.5, 0.5, 0.5]], "relaxed_in": "r²SCAN", "starting_structure": "a calculated one from the Alexandria database"}, "ground_state": {"method": "r²SCAN", "program": "our DFT code", "energy_above_hull_meV_per_atom": 33, "magnetic_order": "ferromagnetic", "kind_of_order_is_decided_in_this_method": false}, "notes_on_the_results": {"notes": ["Within 1.5 eV of the Fermi level the density of states, per eV and atom and averaged over about 0.1 eV, is highest (0.88) at +1.30 eV. Within 1.5 eV of the Fermi level it is lowest (0.29) at −0.15 eV.", "The remaining notes are on the crystal's structure and ground state.", "The magnetic order is undecided, since the lowest states are too close to rank with confidence. DFT often gives a metal weak moments that the real one lacks, so this one's may not be real.", "Spin–orbit coupling takes the ground state's largest spin moment from 0.16 to 0.04 μB."]}, "run_times": {"this_property": ["Our DFT code, r²SCAN single point with density of states, 3 runs (10 atoms, 1,600-point k-mesh for the density of states, spin-polarised): from 48 s (363 k-points) to 55 s (768 k-points) on 16 vCPUs (AMD EPYC), summing to 2.6 min."]}}